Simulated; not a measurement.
{"formula": "MnIn2SeS3", "space_group": "P1", "property": "magnetic ground state among collinear orders", "method": {"name": "r²SCAN+rVV10", "program": "dft", "known_error": "On insulators without a U in our tests, it told rightly whether a magnet has a net moment or is an antiferromagnet in 124 of 135, missed measured ordered moments by 0.4 μB on average, and gave an order to 9 of 22 that really have none. Its competing phases and elements may have used one too. Put on one zero, their energies agreed within 0.13 meV per atom in nine of ten, but about one magnetic run in fifty ended in another state."}, "notes": ["The moments are spins alone, and a site's is that within a sphere whose radius is about 0.4 of its atom's shortest bond.", "Without a U, the gap in r²SCAN+rVV10 of a compound with moments on an open d shell can be several times too narrow."], "caution": "Some of these results are doubtful; see the notes after them.", "values": {"magnetic_order": "antiferromagnetic", "kind_of_order_is_decided_in_this_method": true, "net_moment_μB_per_formula_unit": 0.0, "site_moments_μB": {"Mn": [4.18, -4.18]}, "list_of_orders": [{"order": "the ground state's order (spins opposed in none of the Mn–Mn pairs at 5.59 Å, all at 5.63 Å and none at 6.84 Å)", "energy_meV_per_magnetic_atom": -9.1}, {"order": "spins opposed in all of the Mn–Mn pairs at 5.59 Å, none at 5.63 Å and none at 6.84 Å", "energy_meV_per_magnetic_atom": -8.8}, {"order": "spins opposed in all of the Mn–Mn pairs at 5.59 Å, none at 5.63 Å and all at 6.84 Å", "energy_meV_per_magnetic_atom": -8.8}, {"order": "spins opposed in none of the Mn–Mn pairs at 5.59 Å, all at 5.63 Å and all at 6.84 Å", "energy_meV_per_magnetic_atom": -8.5}, {"order": "parallel spins", "energy_meV_per_magnetic_atom": 0}]}, "structure": {"cell": {"a": 5.595, "b": 5.634, "c": 6.836, "alpha": 113.71, "beta": 113.7, "gamma": 90.39}, "sites": [["Mn", "1a", 0, 0, 0], ["In", "1a", 0.2358, 0.7473, 0.4897], ["In", "1a", 0.4888, 0.5038, 0.9924], ["Se", "1a", 0.6385, 0.1366, 0.7183], ["S", "1a", 0.0934, 0.6168, 0.7373], ["S", "1a", 0.3769, 0.3648, 0.2511], ["S", "1a", 0.8595, 0.8963, 0.2511]], "relaxed_in": "r²SCAN+rVV10", "starting_structure": "a calculated one from the Open Quantum Materials Database"}, "ground_state": {"method": "r²SCAN+rVV10", "program": "dft", "energy_above_hull_meV_per_atom": 48}, "notes_on_the_results": {"notes": ["By their coarse meshes of k-points, the list's energies can be several meV off.", "Spins are parallel out to 5.59 Å, and opposed in all of the Mn–Mn pairs at 5.63 Å and in none at 6.84 Å. The spins form alternating (010) layers, 5.1 Å apart.", "This is the lowest state found from eight collinear starts. The list's distances and energies, per Mn, are from rougher runs with fewer k-points, on the structure relaxed from parallel spins. With the full k-points, and relaxed only where that promised a gain, this state lies 8.9 meV per Mn below parallel spins. Relaxing this order promised next to no gain, so its structure is the one to which the parallel start relaxed. The list leaves out further states, from −3.3 up."]}}